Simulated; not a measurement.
{"material": "amorphous Al₀.₆Be₀.₄O₁.₁₁N₀.₁₂ on 4H-SiC", "family": "amorphous insulators on GaN and silicon carbide", "design": {"channel": "4H-SiC", "host": "Al", "guest": "Be", "share": 0.4, "nitrogen": 0.1}, "what": "one cell of amorphous Al₀.₆Be₀.₄O₁.₁₁N₀.₁₂", "formula": "Al36Be24N8O66", "method": "Quenched from the melt with the learned potential PET-MAD, which also gave the vibrations, and relaxed with its cell in r²SCAN (our DFT code). The gap with vibrations is from one snapshot, so its difference from the gap at rest is noisy. A gap is at Γ. It passes over one filled level for every 20 anions, and up to as many empty ones that are spread over fewer than ten atoms. The optical permittivity is from r²SCAN in VASP.", "check_against_measurements": {"summary": "Barriers for holes were compared with 18 photoemission values from three groups, mostly of simple oxides on GaN. A change of insulator within one group's values was 0.63 eV off, against 1.03 eV for predicting no change, but among the metal oxides alone it was hardly better than predicting no change. Barriers for electrons failed the same check (1.6 eV off, no better than no change), and oxynitrides, the interface's own dipole and the other properties are unchecked.", "properties": {"barrier for holes": {"bar": "missed, with an error in a change of 0.63 eV, where 0.5 was allowed and predicting no change gives 1.03", "least_change_taken_as_resolved": "0.65 eV"}}, "failed": {"barrier for electrons": "an error in a change of 1.63 eV, against a bar of 0.50 and 1.60 for predicting no change"}}, "known_limit": "Against 12 measured cases on GaN and SiC, ten of this method's conduction edges were within about 0.8 eV, as often high as low. MgO's was about 3 eV too low, and that of an oxide of Al and Ti 1.5 eV too high. So a change in the barrier for electrons between insulators was no better than predicting none.", "caveats": ["By our own rule, a cell is partly crystallised if its cations' strongest Bragg peak is over half a perfect crystal's. Glassy ones have 0.15 to 0.4 of it, and some lie between.", "The hybrid's gaps of these glasses can miss those of real films by about 2 eV either way. Silica's is 9.9 eV against a measured 8.9 (Afanas'ev and Stesmans, 2000), and MgO's barriers on GaN are 2.3 eV for holes and 0.1 for electrons, against a measured 1.2 and 2.8 (Supardan and colleagues, 2019)."], "quench_ps": 14.7, "partly_crystallised": false, "density_g_cm3": 2.545, "optical_permittivity_zz": 2.677, "gap_ev": {"r2scan": 4.089, "hse06": 5.089, "dielectric_dependent_pbe0": 6.98, "dielectric_dependent_pbe0_with_vibrations": 6.812}, "cations": {"Al": {"anions_around": 4.139, "median_bond_angstrom": 1.792}, "Be": {"anions_around": 3.333, "median_bond_angstrom": 1.598}}, "largest_force_left_ev_angstrom": 0.052, "structure_from_learned_potential": {"lattice_angstrom": [[11.531, 0.0, 0.0], [0.0, 11.531, 0.0], [0.0, 0.0, 11.531]], "sites_fractional": [["O", 0.3779, 0.2203, 0.7204], ["Al", 0.1239, 0.2219, 0.8487], ["O", 0.2368, 0.9755, 0.7341], ["O", 0.051, 0.6917, 0.5307], ["Al", 0.3139, 0.4501, 0.1877], ["O", 0.4257, 0.0344, 0.8572], ["Al", 0.3054, 0.9581, 0.4523], ["Al", 0.0102, 0.7867, 0.6419], ["Be", 0.689, 0.3441, 0.3058], ["O", 0.6238, 0.5407, 0.5609], ["Be", 0.1319, 0.6236, 0.2899], ["O", 0.7888, 0.0691, 0.2448], ["O", 0.3436, 0.443, 0.8136], ["N", 0.7231, 0.6376, 0.3227], ["Be", 0.954, 0.4396, 0.3231], ["O", 0.8766, 0.7289, 0.7039], ["Al", 0.3752, 0.3458, 0.4662], ["Be", 0.4768, 0.2381, 0.6336], ["Be", 0.7927, 0.3696, 0.9961], ["O", 0.0826, 0.9519, 0.9582], ["Al", 0.7303, 0.5131, 0.4367], ["O", 0.5386, 0.8071, 0.2504], ["Al", 0.8629, 0.7624, 0.8539], ["O", 0.6395, 0.9207, 0.6801], ["Be", 0.461, 0.433, 0.8743], ["O", 0.8272, 0.0774, 0.67], ["O", 0.924, 0.4411, 0.9855], ["O", 0.7694, 0.6655, 0.9253], ["Al", 0.7623, 0.1393, 0.1063], ["O", 0.9935, 0.5896, 0.3337], ["O", 0.2428, 0.3202, 0.5452], ["O", 0.8278, 0.2729, 0.0876], ["Al", 0.5211, 0.8874, 0.5868], ["Be", 0.1788, 0.9574, 0.6096], ["O", 0.4404, 0.4787, 0.0991], ["Al", 0.6711, 0.5512, 0.9045], ["O", 0.7221, 0.8941, 0.366], ["Al", 0.7479, 0.5356, 0.19], ["Al", 0.3204, 0.7567, 0.0158], ["O", 0.7658, 0.3084, 0.8693], ["Al", 0.5757, 0.8237, 0.0807], ["Be", 0.1317, 0.3113, 0.245], ["O", 0.8147, 0.9057, 0.8587], ["Al", 0.9888, 0.0774, 0.9495], ["Al", 0.5286, 0.1681, 0.194], ["Al", 0.9724, 0.3255, 0.0808], ["O", 0.4563, 0.2174, 0.4973], ["O", 0.2282, 0.8498, 0.5296], ["O", 0.453, 0.9874, 0.4998], ["O", 0.6115, 0.118, 0.0679], ["O", 0.5842, 0.8709, 0.9192], ["Al", 0.5412, 0.0202, 0.9573], ["O", 0.0325, 0.9395, 0.6198], ["O", 0.0253, 0.1132, 0.7975], ["O", 0.2165, 0.0623, 0.5194], ["Al", 0.5746, 0.8166, 0.7816], ["O", 0.2217, 0.823, 0.1147], ["Al", 0.1665, 0.1999, 0.4879], ["Be", 0.2637, 0.5367, 0.8682], ["Al", 0.5657, 0.3883, 0.0794], ["Al", 0.8876, 0.688, 0.2787], ["Al", 0.6948, 0.0421, 0.3621], ["O", 0.9659, 0.4171, 0.7126], ["Be", 0.3533, 0.1394, 0.8243], ["O", 0.7493, 0.5104, 0.7693], ["O", 0.4217, 0.4244, 0.5914], ["O", 0.4405, 0.8413, 0.7107], ["O", 0.1819, 0.2261, 0.339], ["O", 0.3029, 0.6118, 0.9677], ["O", 0.6599, 0.1224, 0.4834], ["O", 0.1373, 0.5503, 0.8189], ["O", 0.5319, 0.3272, 0.9298], ["Al", 0.7355, 0.0069, 0.7608], ["Be", 0.2857, 0.0532, 0.2193], ["O", 0.3777, 0.1533, 0.2128], ["N", 0.3126, 0.9395, 0.2971], ["Be", 0.5153, 0.1051, 0.4542], ["O", 0.0287, 0.1972, 0.5642], ["Al", 0.6341, 0.7656, 0.3592], ["O", 0.2953, 0.8471, 0.897], ["O", 0.4763, 0.9507, 0.0918], ["O", 0.9799, 0.6886, 0.9278], ["O", 0.0941, 0.7771, 0.7709], ["N", 0.6034, 0.3024, 0.2085], ["O", 0.2576, 0.1785, 0.9091], ["O", 0.9257, 0.8297, 0.2653], ["O", 0.8025, 0.4328, 0.2965], ["O", 0.5605, 0.7627, 0.5], ["Al", 0.9738, 0.0778, 0.6552], ["O", 0.993, 0.4282, 0.4596], ["Be", 0.1672, 0.9385, 0.0677], ["N", 0.7298, 0.8658, 0.0975], ["Al", 0.6892, 0.2574, 0.5514], ["Al", 0.7696, 0.6197, 0.6618], ["Be", 0.1534, 0.7595, 0.4638], ["O", 0.216, 0.5521, 0.2283], ["O", 0.3662, 0.3728, 0.3199], ["O", 0.1693, 0.745, 0.3339], ["Al", 0.1636, 0.8949, 0.839], ["O", 0.6454, 0.0979, 0.8482], ["N", 0.598, 0.3002, 0.6765], ["O", 0.6358, 0.6957, 0.708], ["O", 0.4665, 0.7176, 0.0511], ["O", 0.5492, 0.0572, 0.3076], ["Be", 0.2326, 0.8279, 0.2517], ["Al", 0.8905, 0.5889, 0.0013], ["Al", 0.8063, 0.9079, 0.2263], ["O", 0.8549, 0.0505, 0.0164], ["Be", 0.7902, 0.9315, 0.9945], ["O", 0.1977, 0.0565, 0.1211], ["Al", 0.6263, 0.2509, 0.8305], ["Al", 0.9665, 0.3387, 0.5752], ["Al", 0.4611, 0.9361, 0.2438], ["O", 0.1576, 0.333, 0.7546], ["O", 0.8713, 0.6156, 0.1453], ["N", 0.053, 0.2181, 0.9951], ["Be", 0.0826, 0.4425, 0.7688], ["Al", 0.2045, 0.1963, 0.0538], ["Be", 0.5795, 0.6632, 0.5876], ["N", 0.6985, 0.4755, 0.046], ["Al", 0.3026, 0.3532, 0.6924], ["N", 0.2326, 0.3182, 0.1456], ["Be", 0.0799, 0.6655, 0.844], ["Be", 0.3598, 0.9252, 0.7947], ["Be", 0.3028, 0.2601, 0.2597], ["O", 0.5213, 0.5525, 0.8948], ["Al", 0.8207, 0.3785, 0.7473], ["Be", 0.9775, 0.5765, 0.4774], ["O", 0.8211, 0.3074, 0.6089], ["Be", 0.439, 0.5893, 0.0087], ["Be", 0.5541, 0.4289, 0.6143], ["O", 0.8406, 0.5749, 0.5309], ["O", 0.6706, 0.3627, 0.4396], ["O", 0.0102, 0.361, 0.2254]]}, "structure_after_r2scan": {"lattice_angstrom": [[11.71, -0.153, 0.193], [-0.153, 11.539, -0.069], [0.193, -0.069, 11.38]], "sites_fractional": [["O", 0.3763, 0.2181, 0.72], ["Al", 0.1242, 0.2188, 0.8503], ["O", 0.2411, 0.9752, 0.7358], ["O", 0.0524, 0.69, 0.5298], ["Al", 0.3132, 0.4517, 0.1896], ["O", 0.4251, 0.035, 0.8605], ["Al", 0.307, 0.9598, 0.4551], ["Al", 0.0111, 0.7875, 0.6408], ["Be", 0.6891, 0.3457, 0.3061], ["O", 0.6266, 0.5419, 0.5612], ["Be", 0.1292, 0.6243, 0.2884], ["O", 0.7871, 0.0698, 0.2438], ["O", 0.3441, 0.4391, 0.8193], ["N", 0.7214, 0.6387, 0.3217], ["Be", 0.9554, 0.4431, 0.3198], ["O", 0.8767, 0.7301, 0.701], ["Al", 0.3786, 0.3448, 0.4658], ["Be", 0.4756, 0.2403, 0.6321], ["Be", 0.7912, 0.3687, 0.9962], ["O", 0.0828, 0.95, 0.9614], ["Al", 0.7317, 0.5148, 0.4343], ["O", 0.5354, 0.8066, 0.2527], ["Al", 0.8622, 0.7626, 0.8531], ["O", 0.6392, 0.9215, 0.6764], ["Be", 0.4601, 0.4294, 0.8777], ["O", 0.8311, 0.0752, 0.6655], ["O", 0.9228, 0.439, 0.9819], ["O", 0.7695, 0.6645, 0.9262], ["Al", 0.7613, 0.1373, 0.1045], ["O", 0.9907, 0.5931, 0.3289], ["O", 0.2468, 0.3186, 0.5475], ["O", 0.8255, 0.273, 0.0873], ["Al", 0.5205, 0.8871, 0.5869], ["Be", 0.1794, 0.9588, 0.613], ["O", 0.4412, 0.4819, 0.1012], ["Al", 0.6708, 0.5507, 0.9035], ["O", 0.7162, 0.8947, 0.366], ["Al", 0.7465, 0.5367, 0.189], ["Al", 0.3196, 0.7556, 0.0156], ["O", 0.7629, 0.3099, 0.8682], ["Al", 0.5748, 0.8253, 0.0799], ["Be", 0.1309, 0.3136, 0.2447], ["O", 0.8122, 0.9042, 0.8544], ["Al", 0.9899, 0.0729, 0.9519], ["Al", 0.5283, 0.1716, 0.1979], ["Al", 0.9694, 0.325, 0.0787], ["O", 0.4561, 0.2171, 0.4937], ["O", 0.2281, 0.8502, 0.5316], ["O", 0.4526, 0.9858, 0.5025], ["O", 0.6128, 0.1206, 0.0694], ["O", 0.5863, 0.8754, 0.9186], ["Al", 0.5406, 0.0228, 0.9572], ["O", 0.0357, 0.9401, 0.6216], ["O", 0.0258, 0.1105, 0.7983], ["O", 0.2181, 0.0643, 0.5212], ["Al", 0.5756, 0.8173, 0.7808], ["O", 0.2201, 0.8233, 0.1154], ["Al", 0.1682, 0.1999, 0.4887], ["Be", 0.2638, 0.5338, 0.8707], ["Al", 0.5633, 0.391, 0.0818], ["Al", 0.8868, 0.6897, 0.2766], ["Al", 0.6916, 0.042, 0.3625], ["O", 0.9707, 0.4181, 0.7115], ["Be", 0.3512, 0.1352, 0.8237], ["O", 0.7513, 0.5106, 0.7663], ["O", 0.4277, 0.4203, 0.593], ["O", 0.4426, 0.8389, 0.7148], ["O", 0.1777, 0.2281, 0.3387], ["O", 0.305, 0.6094, 0.9704], ["O", 0.6572, 0.1228, 0.4861], ["O", 0.1416, 0.5503, 0.82], ["O", 0.5294, 0.3254, 0.9325], ["Al", 0.7361, 0.0066, 0.7577], ["Be", 0.2902, 0.0531, 0.2185], ["O", 0.3791, 0.1563, 0.2172], ["N", 0.3139, 0.9405, 0.2977], ["Be", 0.5153, 0.1055, 0.4556], ["O", 0.03, 0.1988, 0.5637], ["Al", 0.6303, 0.7637, 0.3577], ["O", 0.2916, 0.8446, 0.8974], ["O", 0.4781, 0.9513, 0.0942], ["O", 0.9771, 0.687, 0.9209], ["O", 0.0965, 0.7759, 0.766], ["N", 0.5997, 0.309, 0.2121], ["O", 0.2537, 0.175, 0.9077], ["O", 0.9206, 0.8331, 0.2644], ["O", 0.8021, 0.4357, 0.2938], ["O", 0.5579, 0.7596, 0.502], ["Al", 0.9755, 0.0775, 0.6547], ["O", 0.9936, 0.4316, 0.456], ["Be", 0.1679, 0.9377, 0.0688], ["N", 0.7268, 0.8645, 0.0975], ["Al", 0.6928, 0.2578, 0.5532], ["Al", 0.7689, 0.6212, 0.6591], ["Be", 0.1553, 0.7593, 0.4648], ["O", 0.2135, 0.549, 0.2322], ["O", 0.3632, 0.3758, 0.3205], ["O", 0.1685, 0.7458, 0.333], ["Al", 0.1645, 0.8922, 0.8395], ["O", 0.6458, 0.0985, 0.8456], ["N", 0.5968, 0.2995, 0.6768], ["O", 0.6381, 0.6964, 0.7093], ["O", 0.4637, 0.7207, 0.0491], ["O", 0.5491, 0.0591, 0.3092], ["Be", 0.233, 0.8303, 0.2521], ["Al", 0.8877, 0.5863, 0.9961], ["Al", 0.8037, 0.9075, 0.2248], ["O", 0.853, 0.0487, 0.0139], ["Be", 0.7856, 0.9303, 0.9913], ["O", 0.2013, 0.0554, 0.1235], ["Al", 0.6251, 0.251, 0.8301], ["Al", 0.9685, 0.3392, 0.5714], ["Al", 0.4622, 0.9354, 0.2473], ["O", 0.1578, 0.3326, 0.7588], ["O", 0.8713, 0.6161, 0.1421], ["N", 0.0533, 0.2145, 0.0004], ["Be", 0.085, 0.4411, 0.7703], ["Al", 0.2026, 0.1949, 0.0555], ["Be", 0.5805, 0.6626, 0.5898], ["N", 0.6987, 0.4754, 0.045], ["Al", 0.304, 0.3502, 0.6958], ["N", 0.2359, 0.3179, 0.1456], ["Be", 0.0806, 0.664, 0.8391], ["Be", 0.3612, 0.9235, 0.7972], ["Be", 0.3007, 0.2617, 0.2591], ["O", 0.5235, 0.5497, 0.8948], ["Al", 0.8255, 0.3817, 0.7481], ["Be", 0.9765, 0.5784, 0.4751], ["O", 0.8235, 0.3086, 0.6083], ["Be", 0.4386, 0.5901, 0.0087], ["Be", 0.5583, 0.4265, 0.6121], ["O", 0.8412, 0.5769, 0.5264], ["O", 0.6734, 0.3623, 0.4425], ["O", 0.0113, 0.3614, 0.2229]]}, "run_times": ["r²SCAN and HSE06 on the channel's crystal in our DFT code (8 atoms): 8 s on 16 vCPUs (Intel Xeon).", "melt, quench and vibrations of the glass with PET-MAD, 6 runs (134 atoms): 3,129 to 3,821 s each on 4 vCPUs (AMD EPYC).", "r²SCAN relaxation of the glass in our DFT code, 6 runs (134 atoms): 123 to 584 s each on 16 vCPUs (Intel Xeon).", "levels of the glass in our DFT code, once with HSE06 and twice with dielectric-dependent PBE0, 6 runs (134 atoms): 179 to 458 s each on 16 vCPUs (Intel Xeon).", "melt and quench of the insulator on the channel with PET-MAD, 10 runs (307 atoms): 661 to 3,464 s each on 16 vCPUs (AMD EPYC, Intel Xeon).", "r²SCAN relaxation of the stack in our DFT code, 10 runs (403 atoms): 183 to 529 s each on 16 vCPUs (Intel Xeon)."]}